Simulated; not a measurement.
{"formula": "Sc12FeIn3", "space_group": "Cmmm", "property": "orbital make-up of the electronic states", "method": {"name": "r²SCAN, with Löwdin's projections of the states", "program": "our DFT code", "known_error": "In our tests on 61 crystals, our DFT code and VASP agreed within 0.05 eV on a centre and 1 point on a share nine times in ten, but another choice of orbitals often changes a share by 10 to 60% of itself, and typically moves a centre by 0.1 eV, or by 0.3 for an early metal's d and 0.7 for a metal's p."}, "notes": ["Our DFT code projects the states on free atoms' orbitals, made orthogonal by Löwdin's method, and our own script averages over energy, so counts and shares are approximate.", "A shell's centre is the mean energy of the middle 80% of its filled states, over all its element's atoms, and its marks are the means around their 10% and 90% points. Its count includes its share of the bonds, so a formally empty shell has one too.", "Energies are from the Fermi level, and states are counted down to −12 eV, or −17 for Sc 3d, In 5s and In 5p. A shell may have gaps between its marks, so its centre is a mean and needn't be a level. Weight in a distant band can pull a mark far out, and the centre too.", "Densities of states are of both spins, and are converged to about 5%, except beside narrow peaks and in dips. Those at the Fermi level are averaged over about 0.1 eV, so beside a steep edge they take in its tail.", "The rest of the states lies in shells that aren't named, such as most elements' outer s, or in no orbital, as between the atoms. Most metals' empty p shells aren't projected on, so their neighbours' counts and shares take in part of that weight.", "The d shell of Sc is wide enough to take in part of the neighbours' states, so its weight in the filled states and at the Fermi level can be too high.", "These states are calculated without spin–orbit coupling, which would split In 5p.", "The remaining notes are on the crystal's structure and ground state.", "r²SCAN puts the magnetic metals Cr, Fe and Co too low in energy beside many of their compounds, so one that has been made can seem unstable, most of all where that element is among its competing phases.", "r²SCAN can give a metal moments that are too large, or that the real one lacks, and can choose the wrong order."], "structure": {"cell": {"a": 9.012, "b": 35.461, "c": 4.521}, "sites": [["Sc", "4e", 0.25, 0.25, 0], ["Sc", "4g", 0.23, 0, 0], ["Sc", "4i", 0, 0.0603, 0], ["Sc", "4i", 0, 0.186, 0], ["Sc", "4i", 0, 0.3138, 0], ["Sc", "4i", 0, 0.4457, 0], ["Sc", "8p", 0.2457, 0.3767, 0], ["Sc", "8q", 0.2475, 0.4428, 0.5], ["Sc", "8q", 0.25, 0.186, 0.5], ["Fe", "2c", 0.5, 0, 0.5], ["Fe", "2d", 0, 0, 0.5], ["In", "4j", 0, 0.1224, 0.5], ["In", "4j", 0, 0.2499, 0.5], ["In", "4j", 0, 0.3786, 0.5]], "relaxed_in": "r²SCAN", "starting_structure": "a calculated one from the Alexandria database"}, "values": {"filled_shells": {"Sc 3d": {"electrons_per_atom": 1.9, "centre_eV": -1.09, "lower_mark_eV": -3.0, "upper_mark_eV": -0.2}, "Fe 3d": {"electrons_per_atom": 6.5, "centre_eV": -2.87, "lower_mark_eV": -3.8, "upper_mark_eV": -0.8}, "In 5s": {"electrons_per_atom": 1.3, "centre_eV": -5.88, "lower_mark_eV": -6.8, "upper_mark_eV": -3.5}, "In 5p": {"electrons_per_atom": 2.9, "centre_eV": -1.91, "lower_mark_eV": -3.6, "upper_mark_eV": -0.7}}, "states_at_the_fermi_level_per_eV_per_atom": 0.67, "mean_states_per_eV_per_atom_in_ranges_from_the_fermi_level": {"−1.5 to 0 eV": 1.03, "−0.3 to 0 eV": 0.9, "0 to 0.3 eV": 0.85, "0 to 1.5 eV": 1.25}, "shares_at_the_fermi_level_percent": {"Sc 3d": 79, "In 5p": 6, "Fe 3d": 5, "the rest": 10}, "states_at_the_fermi_level_per_eV_per_atom_of_its_element": {"Sc 3d": 0.71, "Fe 3d": 0.59, "In 5s": 0.007, "In 5p": 0.2}}, "ground_state": {"method": "r²SCAN", "program": "our DFT code", "energy_above_hull_meV_per_atom": 67, "magnetic_order": "ferrimagnetic"}, "notes_on_the_results": {"notes": ["Within 1.5 eV of the Fermi level the density of states, per eV and atom and averaged over about 0.1 eV, is highest (1.83) at +0.95 eV. Within 1.5 eV of the Fermi level it is lowest (0.66) at the lower end of that range.", "The remaining notes are on the crystal's structure and ground state.", "The crystal's relaxation began in space group P4/mmm with 16 atoms in the primitive cell, and didn't keep that symmetry."]}, "run_times": {"this_property": ["Our DFT code, r²SCAN single point with density of states (32 atoms, 128 k-points, 960-point k-mesh for the density of states, spin-polarised): 24 min on 16 vCPUs (Intel Xeon)."]}}